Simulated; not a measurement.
{"formula": "ThP2S6", "space_group": "P4_2/m", "property": "infrared spectrum", "method": {"name": "r²SCAN+rVV10, from the harmonic vibrations at Γ and the Born charges, with the response to a field in r²SCAN", "program": "dft", "known_error": "In our tests of r²SCAN on 200 measured infrared and Raman lines of 41 crystals, half of the frequencies were within 1.6% and nine in ten within 7%, soft ones worst, but no intensity was compared with a measurement."}, "notes": ["By symmetry, the optical modes are 7Ag + 8Bg + 6Eg, seen in Raman spectra alone; 5Au + 7Eu, seen in infrared spectra alone; and 5Bu, seen in neither.", "Only a few kinds of bond are examined in naming a mode's motion, so it may also stretch others.", "The lines are at their harmonic, transverse frequencies. Stability away from Γ wasn't calculated. Intensities are areas, averaged over directions and for a mole of the formula as it's written. A relative one has the largest as 100, and is null where symmetry forbids the line. Brackets give the direction of the field that is absorbed. Only the main shares of the kinetic energy are given.", "The values leave out spin–orbit coupling.", "The remaining notes are on the crystal's structure and ground state.", "The gap in r²SCAN+rVV10 is typically 20 to 30% too narrow, by our tests."], "structure": {"cell": {"a": 6.887, "c": 9.926}, "sites": [["Th", "2e", 0, 0, 0.25], ["P", "4j", 0.0631, 0.3501, 0], ["S", "4j", 0.1787, 0.8237, 0], ["S", "8k", 0.2205, 0.3251, 0.1697]], "relaxed_in": "r²SCAN+rVV10", "starting_structure": "a calculated one from the Materials Project"}, "values": {"infrared_active_lines": 12, "strongest_line_cm-1": 603, "its_intensity_km_per_mol": 917, "total_intensity_km_per_mol": 2822, "highest_polar_longitudinal_frequency_cm-1": 633, "lines": [{"frequency_cm-1": 47, "symmetry": "Eg", "relative_intensity": null, "raman_active": true, "kinetic_energy": "S 59%, Th 39%", "motion": "turns P₂S₆ groups"}, {"frequency_cm-1": 64, "symmetry": "Eu (⊥ c)", "relative_intensity": 0, "raman_active": false, "kinetic_energy": "S 64%, P 23%", "motion": "shifts P₂S₆ groups"}, {"frequency_cm-1": 80, "symmetry": "Eg", "relative_intensity": null, "raman_active": true, "kinetic_energy": "S 52%, Th 47%"}, {"frequency_cm-1": 91, "symmetry": "Bu", "relative_intensity": null, "raman_active": false, "kinetic_energy": "S 98%", "motion": "bends P₂S₆ groups"}, {"frequency_cm-1": 102, "symmetry": "Au (∥ c)", "relative_intensity": 6, "raman_active": false, "kinetic_energy": "S 82%, Th 17%", "motion": "bends P₂S₆ groups"}, {"frequency_cm-1": 103, "symmetry": "Bg", "relative_intensity": null, "raman_active": true, "kinetic_energy": "Th 86%"}, {"frequency_cm-1": 128, "symmetry": "Au (∥ c)", "relative_intensity": 19, "raman_active": false, "kinetic_energy": "S 51%, Th 34%", "motion": "stretches Th–S"}, {"frequency_cm-1": 138, "symmetry": "Eu (⊥ c)", "relative_intensity": 14, "raman_active": false, "kinetic_energy": "S 66%, Th 18%, P 16%"}, {"frequency_cm-1": 147, "symmetry": "Ag", "relative_intensity": null, "raman_active": true, "kinetic_energy": "S 91%", "motion": "bends P₂S₆ groups"}, {"frequency_cm-1": 152, "symmetry": "Bu", "relative_intensity": null, "raman_active": false, "kinetic_energy": "S 66%, P 34%", "motion": "shifts P₂S₆ groups"}, {"frequency_cm-1": 154, "symmetry": "Bg", "relative_intensity": null, "raman_active": true, "kinetic_energy": "S 83%", "motion": "bends P₂S₆ groups"}, {"frequency_cm-1": 160, "symmetry": "Eu (⊥ c)", "relative_intensity": 4, "raman_active": false, "kinetic_energy": "S 81%", "motion": "bends P₂S₆ groups"}, {"frequency_cm-1": 165, "symmetry": "Eg", "relative_intensity": null, "raman_active": true, "kinetic_energy": "S 84%", "motion": "turns P₂S₆ groups"}, {"frequency_cm-1": 170, "symmetry": "Bg", "relative_intensity": null, "raman_active": true, "kinetic_energy": "S 82%, P 15%", "motion": "turns P₂S₆ groups"}, {"frequency_cm-1": 171, "symmetry": "Ag", "relative_intensity": null, "raman_active": true, "kinetic_energy": "S 78%, P 22%", "motion": "turns P₂S₆ groups"}, {"frequency_cm-1": 202, "symmetry": "Bu", "relative_intensity": null, "raman_active": false, "kinetic_energy": "S 98%", "motion": "bends P₂S₆ groups"}, {"frequency_cm-1": 220, "symmetry": "Au (∥ c)", "relative_intensity": 0, "raman_active": false, "kinetic_energy": "S 98%", "motion": "bends P₂S₆ groups"}, {"frequency_cm-1": 237, "symmetry": "Bg", "relative_intensity": null, "raman_active": true, "kinetic_energy": "S 92%", "motion": "bends P₂S₆ groups"}, {"frequency_cm-1": 240, "symmetry": "Ag", "relative_intensity": null, "raman_active": true, "kinetic_energy": "S 95%", "motion": "bends P₂S₆ groups"}, {"frequency_cm-1": 241, "symmetry": "Eg", "relative_intensity": null, "raman_active": true, "kinetic_energy": "S 88%", "motion": "bends P₂S₆ groups"}, {"frequency_cm-1": 256, "symmetry": "Au (∥ c)", "relative_intensity": 42, "raman_active": false, "kinetic_energy": "S 89%", "motion": "bends P₂S₆ groups"}, {"frequency_cm-1": 258, "symmetry": "Eu (⊥ c)", "relative_intensity": 6, "raman_active": false, "kinetic_energy": "S 61%, P 32%", "motion": "bends P₂S₆ groups"}, {"frequency_cm-1": 267, "symmetry": "Eg", "relative_intensity": null, "raman_active": true, "kinetic_energy": "S 82%, P 18%", "motion": "bends P₂S₆ groups"}, {"frequency_cm-1": 282, "symmetry": "Eu (⊥ c)", "relative_intensity": 60, "raman_active": false, "kinetic_energy": "S 67%, P 31%", "motion": "bends P₂S₆ groups"}, {"frequency_cm-1": 295, "symmetry": "Bg", "relative_intensity": null, "raman_active": true, "kinetic_energy": "S 92%", "motion": "bends P₂S₆ groups"}, {"frequency_cm-1": 296, "symmetry": "Bu", "relative_intensity": null, "raman_active": false, "kinetic_energy": "S 98%", "motion": "bends P₂S₆ groups"}, {"frequency_cm-1": 301, "symmetry": "Ag", "relative_intensity": null, "raman_active": true, "kinetic_energy": "S 94%", "motion": "bends P₂S₆ groups"}, {"frequency_cm-1": 381, "symmetry": "Bg", "relative_intensity": null, "raman_active": true, "kinetic_energy": "S 80%, P 20%", "motion": "stretches P–P"}, {"frequency_cm-1": 385, "symmetry": "Ag", "relative_intensity": null, "raman_active": true, "kinetic_energy": "S 80%, P 20%", "motion": "stretches P–P"}, {"frequency_cm-1": 443, "symmetry": "Eu (⊥ c)", "relative_intensity": 34, "raman_active": false, "kinetic_energy": "S 81%, P 19%", "motion": "stretches P–S symmetrically"}, {"frequency_cm-1": 541, "symmetry": "Bg", "relative_intensity": null, "raman_active": true, "kinetic_energy": "P 77%, S 23%", "motion": "stretches P–S"}, {"frequency_cm-1": 542, "symmetry": "Ag", "relative_intensity": null, "raman_active": true, "kinetic_energy": "P 75%, S 25%", "motion": "stretches P–S"}, {"frequency_cm-1": 574, "symmetry": "Ag", "relative_intensity": null, "raman_active": true, "kinetic_energy": "P 62%, S 38%", "motion": "stretches P–S antisymmetrically"}, {"frequency_cm-1": 585, "symmetry": "Eu (⊥ c)", "relative_intensity": 22, "raman_active": false, "kinetic_energy": "P 59%, S 41%", "motion": "stretches P–S antisymmetrically"}, {"frequency_cm-1": 586, "symmetry": "Bg", "relative_intensity": null, "raman_active": true, "kinetic_energy": "P 62%, S 38%", "motion": "stretches P–S antisymmetrically"}, {"frequency_cm-1": 603, "symmetry": "Au (∥ c)", "relative_intensity": 100, "raman_active": false, "kinetic_energy": "P 60%, S 40%", "motion": "stretches P–S antisymmetrically"}, {"frequency_cm-1": 604, "symmetry": "Eg", "relative_intensity": null, "raman_active": true, "kinetic_energy": "P 63%, S 36%", "motion": "stretches P–S antisymmetrically"}, {"frequency_cm-1": 633, "symmetry": "Bu", "relative_intensity": null, "raman_active": false, "kinetic_energy": "P 61%, S 39%", "motion": "stretches P–S antisymmetrically"}]}, "ground_state": {"method": "r²SCAN+rVV10", "program": "dft", "energy_above_hull_meV_per_atom": 0, "magnetic_order": "none"}, "notes_on_the_results": {"notes": ["The Born charges, as means over directions and each element's atoms, are 4.62 for Th, 2.13 for P and −1.48 for S. A line's dipole needn't follow from the mean Born charges, since their principal values run from 3.95 to 5.94 for Th, from 1.21 to 2.99 for P and from −2.65 to −0.48 for S."]}, "run_times": {"this_property": ["r²SCAN+rVV10 finite-difference Γ-point phonons with their ground state (18 atoms, 36 k-points): 97 s on 16 vCPUs (AMD EPYC).", "r²SCAN DFPT permittivity and Born charges with their ground state (18 atoms, 36 k-points, further k-points of its own for the field's response): 22 s on 16 vCPUs (AMD EPYC).", "Together these used 32 vCPU-minutes."]}}